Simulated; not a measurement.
{"formula": "Bi2Cu5B4O14", "space_group": "P-1", "property": "band gap and magnetic moments under pressure", "method": {"name": "r²SCAN, from cells of slightly less and more volume with the shape and atoms relaxed, at 0 K", "program": "dft", "known_error": "In our tests of r²SCAN on nine mostly stiff crystals without moments, the gap's dE/d ln V was on average 1.0 eV from the measured one and its dE/dP 7 meV per GPa, though a soft crystal's error per GPa can be many times that, and those tests say nothing of a magnet's slopes."}, "notes": ["The slopes leave out spin–orbit coupling, which can change them.", "The remaining notes are on the crystal's structure and ground state.", "r²SCAN binds monovalent Cu in oxides too weakly against divalent Cu and the metal, by about 0.1 eV for each Cu atom in our test against measurement. So it makes Cu₂O unstable against CuO and Cu, though the real one is stable.", "r²SCAN can choose the wrong magnetic order, or give one to a crystal that really has none."], "caution": "Some of these results are doubtful; see the notes after them.", "structure": {"cell": {"a": 3.524, "b": 9.124, "c": 10.13, "alpha": 68.03, "beta": 81.92, "gamma": 83.18}, "sites": [["Bi", "2i", 0.0102, 0.3551, 0.3274], ["Cu", "1a", 0, 0, 0], ["Cu", "1e", 0.5, 0.5, 0], ["Cu", "1f", 0.5, 0, 0.5], ["Cu", "2i", 0.4495, 0.8217, 0.8476], ["B", "2i", 0.0124, 0.8663, 0.3087], ["B", "2i", 0.3671, 0.7053, 0.1684], ["O", "2i", 0.0662, 0.1272, 0.5585], ["O", "2i", 0.1025, 0.0116, 0.8086], ["O", "2i", 0.1453, 0.3431, 0.118], ["O", "2i", 0.2149, 0.7298, 0.294], ["O", "2i", 0.3875, 0.8276, 0.0399], ["O", "2i", 0.4428, 0.8032, 0.6648], ["O", "2i", 0.4902, 0.5534, 0.178]], "relaxed_in": "r²SCAN", "starting_structure": "a calculated one from the Materials Project"}, "values": {"gap_slope_with_pressure_meV_per_GPa": null, "gap_slope_with_log_volume_eV": null, "least_direct_gap_slope_with_log_volume_eV": null, "log_moment_slope_with_log_volume": 0.04, "hydrostatic_bulk_modulus_GPa": 54.3}, "ground_state": {"method": "r²SCAN", "program": "dft", "energy_above_hull_meV_per_atom": 28, "band_gap_eV": 1.48, "band_gap_with_spin_orbit_eV": 1.41, "magnetic_order": "ferrimagnetic"}, "notes_on_the_results": {"notes": ["With 2% less and more volume (steps of 0.02 in ln V), and the shape and atoms relaxed, in the same magnetic order, the pressure changes by +1.16 and −1.02 GPa, which is a bulk modulus of 54.3 GPa. Each 1% of volume changes a by 0.56%, b by 0.45% and c by 0.26%, and the angles too.", "The r²SCAN gap changes by +7 meV when squeezed and by −40 meV when stretched. Those make no single slope. The squeezed side alone gives a dE/d ln V of −0.36 eV and the stretched side −2.01, and neither counts as a result.", "The least direct gap changes by +19 meV when squeezed and by −27 meV when stretched. Those make no single slope. The squeezed side alone gives a dE/d ln V of −0.95 eV and the stretched side −1.37, and neither counts as a result.", "The integral of the spin density's size, which is 0.20 μB per atom, changes by −0.10% when squeezed and by +0.08% when stretched, so d ln m/d ln V is 0.04. The net moment doesn't change.", "The remaining notes are on the crystal's structure and ground state.", "Without a U, the gap in r²SCAN of a compound with moments on an open d shell can be several times too narrow."]}, "run_times": {"this_property": ["r²SCAN relaxation in a fixed cell, 11 runs (25 atoms, 144 k-points, spin-polarised): from 38 s (3 steps) to 2.4 min (6 steps) on 16 vCPUs, summing to 16 min.", "r²SCAN single point with band energies, 3 runs (25 atoms, 144 k-points, spin-polarised): from 27 s (bands at 87 k-points) to 93 s (bands at 64 k-points) on 16 vCPUs, summing to 2.7 min.", "Together these used 5.1 vCPU-hours."]}}